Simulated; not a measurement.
{"formula": "S", "space_group": "R-3", "property": "relaxed structure and ground state", "method": {"name": "r²SCAN", "program": "dft", "in_general": "The crystal is relaxed with density functional theory in a plane-wave PAW code, using r²SCAN, a meta-GGA functional, with spin. DFT starts from a learned potential's guess (PET-MAD or PET-OMat) where that lies near the starting structure, and from the starting structure too where the guess goes far. A few collinear magnetic orders are tried wherever a moment survives, and the relaxation keeps the starting symmetry unless such an order lowers it. All this is at 0 K, for perfectly ordered crystals, without zero-point energy, spin–orbit coupling, a Hubbard U or long-range dispersion forces."}, "structure": {"cell": {"a": 10.912, "c": 4.44}, "sites": [["S", "18f", 0.0422, 0.1885, 0.0997]], "relaxed_in": "r²SCAN", "starting_structure": "a measured one from the Crystallography Open Database", "before_relaxation": {"space_group": "R-3", "cell": {"a": 10.818, "c": 4.28}, "sites": [["S", "18f", 0.0428, 0.1882, 0.1055]]}}, "values": {"volume_Å3_per_atom": 25.44, "density_g_per_cm3": 2.09, "formation_energy_eV_per_atom": 0.052, "cohesive_energy_eV_per_atom": 2.9, "band_gap_eV": 2.32, "least_direct_gap_eV": 2.42, "magnetic_order": "none"}, "measured": ["Measured at an unlisted temperature: a = 10.818 Å and c = 4.280 Å (Donohue et al., Journal of the American Chemical Society, 1961; COD 9012311). The relaxed volume is 5.5% larger. In the measured cell, the relaxed fractional coordinates put every atom within 0.03 Å of its measured place."], "notes_on_the_results": {"notes": ["Relaxed S: space group R-3, 6 atoms in the primitive cell, 25.44 Å³ per atom, 2.09 g/cm³", "Neighbours: S has 2 S at 2.07 Å (103° apart).", "The strongest bonds, judged by their lengths, form separate S₆ groups, and the shortest contact between those is S–S at 3.54 Å.", "Formation energy: 0.052 eV per atom, from orthorhombic S₈ (space group Fddd).", "Magnetism: no moments survive from a start with parallel spins.", "Band gap (r²SCAN): 2.32 eV, indirect, from the zone-boundary point k = (0, 1, 0.5) to a point near k = (0.51, −0.44, 0.15). The least direct gap is 2.42 eV, at the zone-boundary point k = (0, 1, 0.5). Here k is in the reciprocal axes of the conventional cell."]}, "run_times": {"this_calculation": ["r²SCAN single point (6 atoms, 56 k-points, spin-polarised): 5 s on 4 vCPUs (Intel Xeon).", "r²SCAN relaxation (6 atoms, 56 k-points, 10 steps): 7 s on 4 vCPUs (AMD EPYC).", "r²SCAN relaxation (6 atoms, 320 k-points, 2 steps): 4 s on 16 vCPUs (AMD EPYC).", "r²SCAN single point with band energies, 3 runs (6 atoms, 80 k-points): from 3 s (bands at 19 k-points) to 6 s (bands at 22 k-points) on 4 vCPUs (Intel Xeon), summing to 15 s.", "Together these used 2.9 vCPU-minutes."]}}